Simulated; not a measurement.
{"what": "the O 1s and Ti 2p XPS lines at a defect", "defect": "O in place of C", "place": "2.0 Å inside the electrode from interface 1", "stack": "amorphous HfO₂ between Ti₃AlC(001) electrodes", "series": ["XPS lines: The electrode's outermost C site at interface 1, in a stack of amorphous HfO₂ between Ti₃AlC(001) electrodes, by what takes it"], "model": "The clean cell has 285 atoms and an area of 139 Å², with sides of 11.8 and 11.8 Å. It repeats the electrode and the oxide with no vacuum, so it's a shorted capacitor with two interfaces, whose outer planes of metal are 18.5 Å apart. The electrode is 5 atomic planes of cubic antiperovskite Ti₃AlC(001), ending in its planes of Ti and Al, as a stand-in for TiAlC. It has r²SCAN's lattice. The oxide has its exact formula, with no further oxygen for the electrode. So thin a glass lies partly in layers along the electrodes. The learned potential PET-MAD melted the oxide and cooled it over 19 ps to its bulk's density, with springs that kept the electrode whole and the layers from mixing. r²SCAN took the lowest of 3 such stacks, tried 14 local disturbances on it (none of the last round lowered it by over 0.06 eV), and relaxed its atoms and period. It is one model, and a real interface has many structures. A barrier comes from a straight line through the oxide's inner potentials, extended towards the metal, though in a glass they can bend. ", "method": "XPS binding energies by ΔSCF in VASP 6.6.1, with plane waves to 420 eV and PAW potentials, in the meta-GGA r²SCAN, the meta-GGA LAK and the GGA PBEsol, each self-consistent. A binding energy is the total energy with one core electron taken from one atom, less the ground state's, with the atoms held. The valence electrons relax about the hole. The hole is spherical and has no spin, and the other core electrons are frozen, so there are no multiplets, spin–orbit splittings, satellites or widths. The structures were relaxed beforehand in our DFT code's r²SCAN. The runs have the one k-point (¼, ¼, 0), 0.2 eV of Gaussian smearing and no spin. The electron goes to the Fermi level, so the cell stays neutral. The hole's periodic images are removed by this study's own model of a Gaussian charge between grounded plates, with the oxide's calculated optical permittivity. The metal's electrons screen the hole, partly on its own atom, whose gain is counted in the bands within about 1 eV of the Fermi level. Holes are made only in the metal and within about 5.5 Å of it, since in so small a cell a further one and its images can pull the oxide's conduction band down to the Fermi level. The defect has the lowest form that a search found near its site, from starts that were built by rule or proposed by learned potentials. It's named as it was built, and its bonds show what it became. Only a few of the added and near atoms have a hole. Most near ones were picked for a bond to an added atom or for the largest change of their potential in our DFT code, so they aren't typical. The Fermi level sets its charge. Its own images are removed by that model too, with the static permittivity and a charge that is fitted to the far atoms' levels. The PAW files are Al_GW, C, Hf_sv_GW, O and Ti_sv. Where mixing didn't settle, a run went on by direct minimisation, and any error from FEXCP is that first try's.", "known_errors": "Against measurements, this study's HSE06 values (r²SCAN's at metals) were off on average by 0.32 eV (28.4%) in 55 shifts of atoms at interfaces or defects (with the right sign in 50 of the 51 of 0.3 eV or more), 0.33 eV (12.1%) in 16 shifts between layers (with the right sign in 16 of the 16 of 0.3 eV or more) and 0.42 eV (42% of a typical shift of 1 eV) in 38 lines counted from another element's or from a metal's Fermi level. Our marks are 25% with nine right signs in ten for each of the first two groups, and 0.5 eV for the third. By those, the first misses. Without GeO₂'s values, whose miss led us to change Ge's PAW file, the first group was 0.29 eV (26.6%) off, and the first misses. 49 more measured values have no calculated one. A measured peak's assignment to a bonding is itself often inferred, and some were measured on another shell, as Ga's and Ge's 3d. Of the shifts in the first two groups, O's 12 were 0.50 eV (32.1%) off. As a test of the frozen core, HSE06's shifts between gas molecules were set against all-electron ΔSCF in PySCF: O 1s was, on average over 15 shifts, 0.02 eV (1%) off; Ti 2p was, in one shift, 0.29 eV (7%) too large. The oxide's binding energies include this model's interface dipole, and are probably too high: against 18 measurements, such stacks' barriers for electrons in our DFT code's HSE06 were 0.8 eV off on average (25%) with oxidised interfaces and 1.3 eV (42%) with stoichiometric ones, mostly too low. In r²SCAN, in two stacks on Ru, a 4 × 4 mesh of k-points lowered the metal's line by 0.12 to 0.13 eV, which can be most of a metal atom's shift, and six of the oxide's by up to 0.06 eV (6% of a shift of 1 eV). In four stacks, twice the area moved eight of the oxide's lines by −0.07 to +0.12 eV. It raised most those whose hole draws part of an electron into the oxide, as happens where the barrier is low. ", "notes": ["With spin, our DFT code's r²SCAN gives some of the clean stack's atoms moments of up to 0.6 μB, which these runs lack."], "conventions": "A shift is positive where the binding energy is higher, and counts from a layer's mean line in the clean stack: O 1s from that of the amorphous HfO₂ and Ti 2p from that of the electrode. A mean line is that of the layer's regular inner atoms, with their mean initial state and the mean screening of up to three of them. In the oxide they are those 3 to 5.5 Å from the metal, which screens them more than it would a thick film, and so unevenly that this zero is uncertain by a few tenths of an eV. A shift's initial-state part is that of the core's Kohn–Sham level in the ground state, and its final-state part is the rest, which comes from how the hole is screened. Each binding energy is calculated as a difference from the same line in a gas, and put on an absolute scale by the measured O 1s at 539.9 eV in H₂O (as given in Huang, J. Chem. Theory Comput., 20, 7990, 2024) and Ti 2p₃/₂ at 465.4 eV in TiCl₄ (as given in Kahk, Faraday Discuss., 236, 364, 2022). A shift uses no measured value. Bader charges are our DFT code's, in r²SCAN, without the hole. Atoms keep their numbers in the clean stack. A depth counts from the plane that divides two layers, which an interface's own atoms can lie on either side of. Added atoms follow the last. A change is an atom's binding energy with the defect, less its own in the clean stack. Places in Å count from the defect's centre, with z across the layers.", "mean_lines_of_the_clean_stack": [{"line": "Ti 2p", "layer": "electrode", "inner_atoms": 17, "of_which_a_hole_counts_in_the_mean": 1, "shift_eV": "the zero", "Ti 2p₃/₂ binding energy from the Fermi level, eV": {"r²SCAN": 454.23, "LAK": 454.17, "PBEsol": 454.62}, "standard_deviation_of_their_initial_state_shifts_in_PBEsol_eV": 0.08}, {"line": "O 1s", "layer": "amorphous HfO₂", "inner_atoms": 40, "of_which_a_hole_counts_in_the_mean": 3, "shift_eV": "the zero", "O 1s binding energy from the Fermi level, eV": {"r²SCAN": 531.42, "LAK": 531.39, "PBEsol": 531.46}, "standard_deviation_of_their_initial_state_shifts_in_PBEsol_eV": 0.31, "part of the line that is screening by the other layers, in the continuum model, eV": -0.3}], "the_same_atoms_in_the_clean_stack": [{"atom": "Ti65", "place": "1.8 Å into the electrode from the electrode's outer plane at interface 1", "bonds_angstrom": {"C66": 2.09, "C64": 2.096, "Al91": 2.742, "Al85": 2.757, "Al51": 3.019, "Al45": 3.058}, "bader_charge": 1.2, "Ti 2p shift, eV": {"r²SCAN": 0.05, "LAK": 0.06, "PBEsol": 0.04}, "parts_of_PBEsol's_shift_eV": {"initial_state": 0.0, "final_state": 0.04}, "Ti 2p₃/₂ binding energy from the Fermi level, eV": {"r²SCAN": 454.27, "LAK": 454.23, "PBEsol": 454.65}}, {"atom": "O218", "place": "2.0 Å into the amorphous HfO₂ from the electrode's outer plane at interface 1", "bonds_angstrom": {"Hf133": 2.0, "Ti86": 2.019, "Hf137": 2.051}, "bond_angles_degrees": [119, 120, 120], "bader_charge": -1.37, "O 1s shift, eV": {"r²SCAN": -0.56, "LAK": -0.6, "PBEsol": -0.51}, "parts_of_PBEsol's_shift_eV": {"initial_state": -0.19, "final_state": -0.32}, "O 1s binding energy from the Fermi level, eV": {"r²SCAN": 530.87, "LAK": 530.79, "PBEsol": 530.95}, "its_gain_of_electrons_with_the_hole_in_r²SCAN": -0.01}], "with_the_defect": [{"place": "2.0 Å into the electrode from the electrode's outer plane at interface 1", "new_bonds_angstrom": {"Ti46–O286": 2.1, "Ti65–O286": 2.08, "Ti75–O286": 2.08, "Ti77–O286": 2.07, "Ti78–O286": 2.06, "Ti86–O286": 2.15}, "atoms_with_a_hole": [{"atom": "O286", "which": "added", "place": "2.0 Å into the electrode from the electrode's outer plane at interface 1", "bonds_angstrom": {"Ti78": 2.058, "Ti77": 2.071, "Ti65": 2.084, "Ti75": 2.084, "Ti46": 2.095, "Ti86": 2.153}, "bader_charge": -1.54, "O 1s shift, eV": {"r²SCAN": 0.81, "LAK": 0.72, "PBEsol": 0.97}, "parts_of_PBEsol's_shift_eV": {"initial_state": 1.55, "final_state": -0.58}, "O 1s binding energy from the Fermi level, eV": {"r²SCAN": 532.24, "LAK": 532.11, "PBEsol": 532.44}}, {"atom": "Ti65", "which": "bonded to the added O", "place": "1.8 Å into the electrode from the electrode's outer plane at interface 1", "bonds_angstrom": {"O286": 2.084, "C64": 2.1, "Al91": 2.727, "Al85": 2.744, "Al51": 3.031, "Al45": 3.08}, "bader_charge": 1.07, "Ti 2p shift, eV": {"r²SCAN": 0.11, "LAK": 0.11, "PBEsol": 0.12}, "parts_of_PBEsol's_shift_eV": {"initial_state": 0.18, "final_state": -0.06}, "Ti 2p₃/₂ binding energy from the Fermi level, eV": {"r²SCAN": 454.34, "LAK": 454.28, "PBEsol": 454.74}, "change_eV": {"r²SCAN": 0.07, "LAK": 0.06, "PBEsol": 0.09}, "parts_of_PBEsol's_change_eV": {"initial_state": 0.18, "final_state": -0.09}}, {"atom": "O218", "which": "4.1 Å from the defect's centre", "place": "2.0 Å into the amorphous HfO₂ from the electrode's outer plane at interface 1", "bonds_angstrom": {"Ti86": 1.984, "Hf133": 2.016, "Hf137": 2.061}, "bond_angles_degrees": [118, 119, 123], "bader_charge": -1.37, "O 1s shift, eV": {"r²SCAN": -0.48, "LAK": -0.53, "PBEsol": -0.43}, "parts_of_PBEsol's_shift_eV": {"initial_state": -0.08, "final_state": -0.35}, "O 1s binding energy from the Fermi level, eV": {"r²SCAN": 530.94, "LAK": 530.86, "PBEsol": 531.03}, "its_gain_of_electrons_with_the_hole_in_r²SCAN": -0.02, "change_eV": {"r²SCAN": 0.07, "LAK": 0.07, "PBEsol": 0.08}, "parts_of_PBEsol's_change_eV": {"initial_state": 0.11, "final_state": -0.03}}], "near_atoms_angstrom": {"O286": [0.0, 0.0, 0.0], "Ti78": [-1.42, -1.48, -0.16], "Ti77": [1.52, -1.41, 0.09], "Ti65": [1.45, 1.49, 0.17], "Ti75": [-1.46, 1.49, -0.04], "Ti46": [0.17, 0.07, -2.09], "Ti86": [-0.3, -0.12, 2.13], "Al91": [-0.04, 2.78, 2.05], "Al93": [-3.0, 0.07, 1.77], "Al85": [2.85, 0.1, 2.07], "Al94": [0.1, -3.09, 1.8], "Al51": [0.0, 2.94, -2.07], "Al53": [-2.95, 0.01, -2.07], "Al54": [0.03, -2.95, -2.08], "Al45": [2.97, 0.05, -2.09], "O218": [-0.27, -0.91, 3.95], "C80": [-2.92, -2.91, 0.02]}, "PBEsol's initial-state changes of the near atoms' lines, with no hole, eV": {"Ti78 2p": 0.17, "Ti77 2p": 0.15, "Ti65 2p": 0.18, "Ti75 2p": 0.17, "Ti46 2p": 0.11, "Ti86 2p": 0.08, "Al91 2p": 0.02, "Al93 2p": 0.03, "Al85 2p": 0.01, "Al94 2p": 0.03, "Al51 2p": 0.03, "Al53 2p": 0.03, "Al54 2p": 0.03, "Al45 2p": 0.02, "O218 1s": 0.11, "C80 1s": 0.02}}], "agreement_of_the_functionals_on_the_changes": {"margin": 0.1, "all methods": {"on_each_atom's_sign": {"agree": 0, "disagree": 0, "too_close_to_tell": 2}, "on_each_pair's_order": {"agree": 0, "disagree": 0, "too_close_to_tell": 1}}, "LAK against r²SCAN": {"on_each_atom's_sign": {"agree": 0, "disagree": 0, "too_close_to_tell": 2}, "on_each_pair's_order": {"agree": 0, "disagree": 0, "too_close_to_tell": 1}, "mean_difference": -0.005, "mean_absolute_difference_as_percent_of_the_mean_size": null, "mean_absolute_difference_in_changes_between_atoms_as_percent_of_their_mean_size": null}, "PBEsol against r²SCAN": {"on_each_atom's_sign": {"agree": 0, "disagree": 0, "too_close_to_tell": 2}, "on_each_pair's_order": {"agree": 0, "disagree": 0, "too_close_to_tell": 1}, "mean_difference": 0.015, "mean_absolute_difference_as_percent_of_the_mean_size": null, "mean_absolute_difference_in_changes_between_atoms_as_percent_of_their_mean_size": null}}, "median minutes for one hole on 32 CPUs, with each functional starting from the last one's orbitals": {"PBEsol": 16.7, "r²SCAN": 13.7, "LAK": 12.1}, "run_times": ["single points of the ground state in VASP, in PBEsol, then r²SCAN, then LAK, 2 runs (285 atoms): 2,085 to 4,732 s each on 32 vCPUs (AMD EPYC, Intel Xeon).", "single points with a core hole in VASP, in PBEsol, then r²SCAN, then LAK, 9 runs (285 atoms): 1,966 to 4,483 s each on 32 vCPUs (AMD EPYC)."]}